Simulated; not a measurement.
{"formula": "Hg(NO3)(OH)", "space_group": "P2_1/c", "property": "point defect", "of": {"defect": "La on Hg's site"}, "method": {"name": "r²SCAN+rVV10 supercell at one k-point, searched from several starting structures in PBEsol, corrected for its size, and set against HSE06's band edges", "program": "VASP 6.6.1, with our DFT code for the band edges and the permittivity, and pydefect 0.10.1 for the correction"}, "notes": ["Charges from +1 to −1 were calculated, in a supercell of 84 atoms whose images lie 9.7 Å apart. There, at one mean-value k-point, away from Γ, VASP relaxed ten defect structures with PBEsol, and then, with r²SCAN+rVV10, the best at each charge that the defect held. A relaxation stops, often at its first step in the second functional, once it is predicted to gain under 4 meV more in the first or 8 meV in the second, and that gain is counted. One that runs out of steps may have up to 50 meV left. The size correction (after Kumagai and Oba) uses a static permittivity of 6.5 to 9.4 by axis.", "Only the nearest neighbours are listed, so longer bonds may be left out.", "The remaining notes are on the crystal's structure and ground state.", "The gap in r²SCAN+rVV10 is typically 20 to 30% too narrow, by our tests."], "caution": "Some of these results are doubtful; see the notes after them.", "structure": {"cell": {"a": 6.517, "b": 7.163, "c": 7.621, "beta": 114.42}, "sites": [["Hg", "4e", 0.004, 0.1311, 0.2725], ["N", "4e", 0.4135, 0.159, 0.0811], ["H", "4e", 0.2754, 0.6358, 0.9502], ["O", "4e", 0.1095, 0.6305, 0.9024], ["O", "4e", 0.213, 0.1049, 0.0384], ["O", "4e", 0.4266, 0.5722, 0.2977], ["O", "4e", 0.4434, 0.2005, 0.4961]], "relaxed_in": "r²SCAN+rVV10", "starting_structure": "a calculated one from the Materials Project"}, "values": {"stable_charges": null, "transition_levels": null, "formation_energy_with_fermi_level_at_valence_band_top_eV": null, "formation_energy_with_fermi_level_in_mid_gap_eV": null}, "ground_state": {"method": "r²SCAN+rVV10", "program": "our DFT code", "energy_above_hull_meV_per_atom": 0, "magnetic_order": "none"}, "notes_on_the_results": {"notes": ["The band edges are HSE06's, by our DFT code, 3.8 eV apart. Aligned by the mean electrostatic potential, HSE06's valence-band top lies 0.87 eV below r²SCAN+rVV10's, and its conduction-band bottom 0.54 eV above r²SCAN+rVV10's, whose gap is 2.37 eV with the supercell's settings. These values leave out spin–orbit coupling, which narrows the ground state's gap by 0.03 eV. Unless it is said below, a deep level stays put while those edges move, so its depth changes by that edge's shift.", "The defect's levels aren't settled, since at a charge of −1 the whole cell rearranged. Started from the same rearrangement, the perfect supercell gains nothing that matters in PBEsol, so the rearrangement is the defect's own, and reaches too far for this cell.", "The study goes on without counting those runs of the defect, so none of the numbers below is settled. That leaves no calculated state at a charge of −1, though one there may be stable. It may lie far lower, so any formation energy below may be far too high, and any charge beyond those that were calculated is a guess. As the Fermi level rises through the gap, the defect's charge goes from +1 to 0. (+1/0) lies 3.32 eV above the valence-band top and 0.46 eV below the conduction-band bottom: its electron traps itself on a single Hg (one with 2 O neighbours). That comes from the closed shell's own orbital, counted from the band edge, which avoids the self-interaction that spreads such a carrier. This level moves with that edge, so HSE06's shift is no part of its depth.", "At a charge of +1, it has 8 O at 2.38 to 2.65 Å, where Hg had 7 O at 2.10 to 2.77 Å and 1 H at 2.54 Å (of which 1 H is now 2.91 Å away). At a charge of 0 the defect has the trapped electron. 48% of its orbital is on one Hg, with 25% in all on two O nearby. The Hg's 2 bonds to O, of 2.11 Å, lengthen by between 0.23 and 0.32 Å. The angle between those two bonds closes from 172° to 161°.", "Formation energy, not settled: 0.52 eV with the Fermi level in mid-gap (−1.37 eV at the valence-band top and 1.95 eV at the conduction-band bottom), with chemical potentials, counted from the elements at 0 K, of −10.33 eV for La and −0.74 eV for Hg, in equilibrium with N₂ gas at 1000 K and 1 bar, solid H₂O from the Materials Project, solid HgO from the Materials Project and solid La(NO₃)₃·6H₂O (structure by analogy). By these energies the crystal can't form from H₂, N₂ and O₂ at 1000 K and 1 bar (−0.71 eV for H, −1.03 eV for N and −1.10 eV for O), so the growth that needs the least of those gases is taken, whether or not it is the best. Where the energy is below zero, the defect would form until it had moved the Fermi level.", "At a charge of 0 the defect can capture a hole from the valence-band top, which frees 3.32 eV. Its luminescence isn't settled, since its levels aren't, so these numbers are only for information. The atoms then move, by 4.5 amu^½ Å in mass-weighted distance, and give 1.26 eV to phonons, so the emission peaks at 2.06 eV. Of that relaxation, 0.30 eV is the correction for the cell's size, mostly for the ions' polarisation beyond it. The motion and its forces are only those within the cell. By the forces that set off that motion, the phonons' mean energy is 54 meV, and so the Huang–Rhys factor is 23. That makes the band 0.62 eV wide at half its height in the cold, and 0.70 eV at 300 K. The two states' parabolas cross 0.84 eV up, which is the classical barrier to capture without light. Any error in HSE06's gap passes into these energies.", "At a charge of −1 at least one starting structure didn't settle, or rearranged the whole cell, and is left out. Where La has a partly filled d or f shell, its levels are less sure, since r²SCAN misplaces such a shell.", "These further numbers aren't settled. A state at a charge of −1 isn't counted, since the whole cell rearranged. If it is counted, then by r²SCAN+rVV10's own states, at +1 and −1, without the trapped one, (+1/−1) lies 0.58 eV below the conduction-band bottom."], "on_the_method": {"known_error": "Twenty donors' levels were 0.15 eV from measured ones on average, but the seven deeper than 0.1 eV were 0.4 off and the worst 1.4; formation energies were 0.5 eV off for Schottky and Frenkel pairs, nearly all in halides, and a like calculation of neutral oxygen vacancies was 0.8 eV off."}}, "run_times": {"this_property": ["Our DFT code, r²SCAN single point (28 atoms, 36 k-points): 7 s on 4 vCPUs (AMD EPYC 9R45).", "Our DFT code, r²SCAN single point (28 atoms, 120 k-points): 10 s on 16 vCPUs (AMD EPYC).", "Our DFT code, r²SCAN single point with band energies, 2 runs (28 atoms, 36 k-points): 8 s (bands at 16 k-points) and 14 s (bands at 92 k-points) on 16 vCPUs (AMD EPYC).", "Our DFT code, HSE06 single point with band energies (28 atoms, 36 k-points, bands at 1 k-point): 3.2 min on 16 vCPUs (Intel Xeon).", "Our DFT code, r²SCAN single point with band energies (28 atoms, 60 k-points, bands at 4 k-points): 12 s on 16 vCPUs (Intel Xeon).", "Our DFT code, r²SCAN DFPT Γ-point phonons, permittivity and Born charges with their ground state (28 atoms, 48 k-points, further k-points of its own for the field's response): 1.9 min on 16 vCPUs (Intel Xeon).", "pydefect, finite-size charge corrections, 22 runs: 2 to 6 s each on 4 vCPUs, summing to 67 s.", "Its runs, timed or not, include those on the perfect crystal, and any on an element, but not those behind its hull of competing phases."]}}